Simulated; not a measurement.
{"formula": "AgCd2InSe4", "space_group": "I-42m", "property": "self-trapping of a carrier as a small polaron", "of": {"carrier": "electron"}, "method": {"name": "r²SCAN+rVV10 supercell at one k-point, searched from several distortions in PBEsol, with the carrier's self-interaction avoided by taking its energy from an orbital of the distorted, neutral cell and its forces from a run with a twentieth of it", "program": "VASP 6.6.1, with our DFT code for the permittivities", "known_error": "In 34 cases in oxides and halides, of which only three were free holes, it agreed with measurement on whether a carrier traps itself."}, "notes": ["A starting distortion around a single atom was calculated for In, and for no other element.", "The remaining notes are on the crystal's structure and ground state.", "r²SCAN+rVV10 puts Cu's and Ag's filled d levels too high, so such a compound's gap is typically 0.6 to 1.1 eV too narrow, and can close."], "structure": {"cell": {"a": 6.115, "c": 11.978}, "sites": [["Ag", "2a", 0, 0, 0], ["Cd", "4d", 0, 0.5, 0.25], ["In", "2b", 0, 0, 0.5], ["Se", "8i", 0.2468, 0.2468, 0.3769]], "relaxed_in": "r²SCAN+rVV10", "starting_structure": "a calculated one from the Alexandria database"}, "values": {"trapping_energy_eV": 0.0}, "ground_state": {"method": "r²SCAN+rVV10", "program": "our DFT code", "energy_above_hull_meV_per_atom": 1, "magnetic_order": "none"}, "notes_on_the_results": {"notes": ["The supercell has 48 atoms, and its images lie 11.4 Å apart. In that cell, at one mean-value k-point, away from Γ, VASP relaxed one starting distortion with PBEsol, in which it never bound the electron, and then that one with r²SCAN+rVV10. In r²SCAN+rVV10, at that k-point, the undistorted cell's lowest empty orbital is 57% on Se, 18% on Cd, 16% on In and 9% on Ag, counting only what lies within spheres about the atoms, which would miss much of it if it is s-like.", "No self-trapped electron was found. From the likeliest starting structure it spread too far to count as localised in both functionals, even when the forces that it exerts on the atoms were artificially increased. So the trapping energy is given as 0. A large polaron, wider than the cell, isn't ruled out."]}, "run_times": {"this_property": ["Our DFT code, r²SCAN single point, 2 runs (8 atoms): 6 s (75 k-points) and 12 s (200 k-points) on 4 vCPUs (Intel Xeon 6975P-C).", "Our DFT code, r²SCAN single point with band energies, 2 runs (8 atoms, 5×5×5 k-mesh): 9 s (bands at 3 k-points) and 14 s (bands at 70 k-points) on 4 vCPUs.", "Our DFT code, r²SCAN DFPT Γ-point phonons, permittivity and Born charges with their ground state (8 atoms, 200 k-points, further k-points of its own for the field's response): 4.3 min on 4 vCPUs (Intel Xeon 6975P-C).", "pydefect, finite-size charge corrections: 2 s on 4 vCPUs (Intel Xeon)."]}}